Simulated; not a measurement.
{"formula": "C3H7N3O5", "space_group": "C2/c", "property": "relaxed structure and formation energy", "method": {"name": "r²SCAN+rVV10", "program": "dft", "known_error": "On molecular and organic crystals with hydrogen in our tests, none with a Hubbard U, it put 14 formation energies 0.1 eV per atom below their measured enthalpies, and made volumes 5% too small, on average. Its competing phases and elements may have used any of our builds. Put on one zero, their energies agreed within 0.13 meV per atom in nine of ten, but about one magnetic run in fifty ended in another state."}, "notes": ["The hull is built from a list of measured and predicted phases of these elements, in the same method. Most of those were relaxed by a learned potential and then loosely by DFT, which in a few left the potential's cell as it was.", "The formation energy leaves out zero-point energy, which matters with so much hydrogen, and in our tests those of compounds rich in N–H bonds lay 0.06 to 0.19 eV per atom below their measured enthalpies.", "The cohesive energy is relative to free atoms, and not to free molecules.", "The groups are judged by their atoms' distances, and leave out bonds to metals.", "A label such as C1 counts that element's sites, in the structure's order.", "The formation energy is relative to graphite, H₂ molecules, O₂ molecules and N₂ molecules.", "Our list of phases has no other structure of this formula, so none was compared.", "In a crystal of molecules, the gap in r²SCAN+rVV10 was typically 35 to 45% narrower than by G₀W₀ in our tests."], "values": {"formation_energy_eV_per_atom": -0.828, "energy_above_hull_meV_per_atom": 24, "cohesive_energy_eV_per_atom": 4.61, "band_gap_eV": 5.41, "gap_is_direct": false, "least_direct_gap_eV": 5.42, "density_g_per_cm3": 1.81, "volume_Å3_per_atom": 8.41, "magnetic_order": "none", "covalent_groups_of_non_metals_per_formula_unit": {"C3H3N3O3": 1, "H2O": 2}, "dimensions_of_bonding": 0, "is_polar": false, "nearest_neighbours_Å": {"H–O": 0.97, "H–N": 1.02, "C–O": 1.22}, "neighbours": {"C1 and C2": "1 O at 1.22 to 1.23 Å and 2 N at 1.36 to 1.37 Å", "H1 and H2": "1 N at 1.02 to 1.04 Å, facing 1 O at 1.70 to 1.72 Å (N–H···O 163 to 180°)", "H3 and H4": "1 O at 0.97 Å, facing 1 O at 1.82 to 1.99 Å (O–H···O 157 to 161°)", "O1 and O2": "1 C at 1.22 to 1.23 Å", "O3": "2 H at 0.97 Å (109° apart)", "N1 and N2": "1 H at 1.02 to 1.04 Å and 2 C at 1.36 to 1.37 Å (C–N–C 124 to 125°)"}, "lowest_mixture_of_other_formulas": [{"formula": "NH4HCO3", "space_group": "Pccn", "share_of_atoms": 0.556, "formation_energy_eV_per_atom": -0.965, "structure_is_from": "the Materials Project"}, {"formula": "C3H3O3N3", "space_group": "C2/c", "share_of_atoms": 0.444, "formation_energy_eV_per_atom": -0.711, "structure_is_from": "the Materials Project"}], "energy_above_that_mixture_meV_per_atom": 24}, "measured": ["Measured at 100 K: a = 12.213 Å, b = 6.682 Å, c = 8.639 Å and β = 114.97° (Bojarowski et al., Acta Crystallographica B, 2022; COD 2109073). The relaxed volume is 5.3% smaller. In the measured cell, the relaxed fractional coordinates put every atom within 0.07 Å of its measured place.", "Measured: volume 8.93 Å³/atom (150 K, diffraction).", "Measured: volume 8.88 Å³/atom (100 K, diffraction)."], "structure": {"cell": {"a": 11.784, "b": 6.654, "c": 8.442, "beta": 113.85}, "sites": [["C", "4e", 0, -0.0006, 0.25], ["C", "8f", 0.0753, 0.312, 0.3993], ["H", "4e", 0, 0.5607, 0.25], ["H", "8f", 0.1298, 0.0226, 0.4978], ["H", "8f", 0.1895, 0.3075, 0.0858], ["H", "8f", 0.2341, 0.3238, 0.7495], ["O", "4e", 0, 0.8157, 0.25], ["O", "8f", 0.1409, 0.4059, 0.5295], ["O", "8f", 0.1977, 0.1744, 0.1363], ["N", "4e", 0, 0.4068, 0.25], ["N", "8f", 0.0726, 0.1074, 0.3928]], "relaxed_in": "r²SCAN+rVV10", "before_relaxation": {"source": "a measured one from the Crystallography Open Database", "space_group": "C2/c", "cell": {"a": 12.213, "b": 6.682, "c": 8.639, "beta": 114.97}, "sites": [["C", "4e", 0, 0.0007, 0.25], ["C", "8f", 0.0745, 0.3125, 0.3977], ["H", "4e", 0, 0.5618, 0.25], ["H", "8f", 0.1317, 0.031, 0.496], ["H", "8f", 0.1887, 0.3038, 0.0879], ["H", "8f", 0.2358, 0.3234, 0.7533], ["O", "4e", 0, 0.8186, 0.25], ["O", "8f", 0.1392, 0.4053, 0.5262], ["O", "8f", 0.1967, 0.1732, 0.1372], ["N", "4e", 0, 0.4076, 0.25], ["N", "8f", 0.0717, 0.1083, 0.3914]]}}, "notes_on_the_results": {"notes": ["DFT reaches this structure both by itself and after a learned potential has taken the relaxation's first steps. No distortion of lower symmetry was looked for, except any that an order of spins or orbitals brings, so the crystal may be unstable against one.", "Its volume ends 5% smaller than in the measured structure from which it began. The calculation leaves out thermal and zero-point expansion.", "Through its 1 O and 2 N, each C shares corners with 2 C (C–N–C 124 to 125°).", "The strongest bonds, judged by their lengths, form separate C₃H₃O₃N₃ and H₂O groups, and the shortest contact between those is H–O at 1.70 Å. That joins two of one kind of part, and not parts of different kinds. Between atoms other than H it is O–N at 2.72 Å.", "The relaxed crystal is itself among the listed phases, one from the Materials Project, and the Materials Project or the COD lists a sample in its space group.", "No moments survive from a start with parallel spins.", "The band gap is indirect, from a point near k = (0.01, 0.49, 0.02) to a point near k = (0.04, 0.5, −0.2). At their nearest, the two edges' k-points lie 0.13 Å⁻¹ apart. The least direct gap lies at a point near k = (0.01, 0.49, 0.09). Here k is in the reciprocal axes of the conventional cell."]}, "run_times": {"relaxation_and_ground_state": ["The learned potential PET-MAD, first guess at the structure, which DFT may not use (36 atoms): 18 s on 4 vCPUs (AMD EPYC).", "r²SCAN+rVV10 single point, 2 runs (36 atoms, 30 k-points, spin-polarised): 6 to 9 s each on 16 vCPUs (AMD EPYC).", "r²SCAN+rVV10 relaxation, 5 runs (36 atoms): from 6 s (3×3×3 k-mesh, 6 steps) to 15 s (30 k-points, 11 steps) on 16 vCPUs (AMD EPYC), summing to 53 s.", "r²SCAN+rVV10 single point with band energies, 4 runs (36 atoms, 30 k-points): from 6 s (bands at 17 k-points) to 11 s (bands at 90 k-points) on 16 vCPUs (AMD EPYC), summing to 36 s.", "Together these used 29 vCPU-minutes."]}}